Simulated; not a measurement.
{"formula": "Co5ZnGe3", "space_group": "P6_3/mcm", "property": "Bader charges", "method": {"name": "r²SCAN, with Bader's analysis of the density", "program": "our DFT code", "known_error": "In our tests on over 100 crystals, our DFT code's and VASP's mean charges of an element differed by 0.01 e in the median, and by about 0.3 e at most, in perchlorates, where our DFT code's match a calculation with all the electrons."}, "notes": ["Sites are numbered by element in the order of the structure's list, and are given only where an element's atoms differ by 0.05 e or more.", "A Bader charge is not an oxidation state: in a salt it's usually smaller, and in an alloy it also counts how the atoms share the space.", "Our own script averages the atoms' charges, and gives any maximum of the density on a bond between two like atoms of a non-metal or metalloid to those atoms.", "Electrons between the atoms, as in an electride, count as an atom's unless the density has a maximum there.", "The remaining notes are on the crystal's structure and ground state.", "r²SCAN puts the magnetic metals Cr, Fe and Co too low in energy beside many of their compounds, so one that has been made can seem unstable, most of all where that element is among its competing phases.", "r²SCAN can give a metal moments that are too large, or that the real one lacks, and can choose the wrong order."], "values": {"mean_charges_e": {"Co": -0.02, "Zn": 0.2, "Ge": -0.03}, "charges_of_unlike_sites_e": {"Co1": 0.16, "Co2": -0.15}, "mean_basin_volumes_Å3": {"Co": 11.0, "Zn": 10.8, "Ge": 13.4}}, "structure": {"cell": {"a": 7.054, "c": 4.922}, "sites": [["Co", "4d", "1/3", "2/3", 0], ["Co", "6g", 0.2985, 0, 0.25], ["Zn", "2b", 0, 0, 0], ["Ge", "6g", 0.6283, 0, 0.25]], "relaxed_in": "r²SCAN", "starting_structure": "a calculated one from the Alexandria database"}, "ground_state": {"method": "r²SCAN", "program": "our DFT code", "energy_above_hull_meV_per_atom": 103, "magnetic_order": "ferromagnetic"}, "run_times": {"this_property": ["Our DFT code, r²SCAN single point with Bader charges (18 atoms, 490 k-points, spin-polarised): 94 s on 16 vCPUs (Intel Xeon)."]}}